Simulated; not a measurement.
{"formula": "Fe5Ni2Ir", "space_group": "I4/mmm", "property": "electric field gradients and quadrupole couplings", "method": {"name": "r²SCAN", "program": "our DFT code", "known_error": "These runs use our DFT code's usual PAW data, as the ground state did."}, "notes": ["The gradients are for atoms at rest. Vzz is the tensor's principal value of largest size. A coupling is the size of eQVzz/h, for the isotope's tabulated quadrupole moment Q (Stone, IAEA, INDC(NDS)-0833, 2021). A site's number counts its element's sites in the structure's order.", "Spin–orbit coupling is left out, which can move the gradients at and beside Ir. In our tests it moved some heavy elements' by next to nothing, and Bi's in Bi₂Se₃ by over half.", "The gradients are those of the magnetic state, whose order, uneven filling of the orbitals or slight distortion can give a site a gradient or an asymmetry that the structure's symmetry forbids. Where it makes a site's atoms differ, the largest is given. An NQR line leaves out the hyperfine field of that order, which would split it.", "The remaining notes are on the crystal's structure and ground state.", "r²SCAN puts the magnetic metals Cr, Fe and Co too low in energy beside many of their compounds, so one that has been made can seem unstable, most of all where that element is among its competing phases.", "The magnetic orders were compared without spin–orbit coupling, which is strong on Ir, and can change which is lowest.", "r²SCAN can give a metal moments that are too large, or that the real one lacks, and can choose the wrong order."], "caution": "Some of these results are doubtful; see the notes after them.", "values": {"sites": {"Fe1": {"Vzz_1e21_V_per_m2": 0.5, "asymmetry": 0.0}, "Fe2": {"Vzz_1e21_V_per_m2": 3.3, "asymmetry": 0.67}, "Ni": {"Vzz_1e21_V_per_m2": 2.45, "asymmetry": 0.98, "isotope": "61Ni", "quadrupole_coupling_size_MHz": 9.58, "highest_NQR_line_MHz": 5.51}, "Ir": {"Vzz_1e21_V_per_m2": -3.77, "asymmetry": 0.0, "Vzz_axis": "along c", "isotope": "191Ir", "quadrupole_coupling_size_MHz": 74.4, "highest_NQR_line_MHz": 37.2}}}, "structure": {"cell": {"a": 5.578, "c": 6.261}, "sites": [["Fe", "2a", 0, 0, 0], ["Fe", "8f", 0.25, 0.25, 0.25], ["Ni", "4c", 0, 0.5, 0], ["Ir", "2b", 0, 0, 0.5]], "relaxed_in": "r²SCAN", "starting_structure": "a calculated one from the Alexandria database"}, "ground_state": {"method": "r²SCAN", "program": "our DFT code", "energy_above_hull_meV_per_atom": 64, "magnetic_order": "ferromagnetic"}, "notes_on_the_results": {"notes": ["By Löwdin's projections in our DFT code, Ir's d orbitals hold 8.18 electrons, and dxy + dx²−y² − (dxz + dyz)/2 − dz² is 0.00, with z along the axis of Vzz. These counts move charge from anions to cations, so they compare only between sites with like neighbours, and to about 0.03 electron. A positive imbalance makes Vzz more positive, but uneven p orbitals, which aren't counted, often outweigh it.", "The gradient at Ir is less sure than the known error says.", "The gradient at Ni is less sure than the known error says. In our repeats of gradients over 0.3 × 10²¹ V/m² that passed our other checks, our DFT code's and VASP's sizes differed by over a quarter at 17 of 48 sites of Ni, against 4% of the sites of most other elements.", "At Fe1, Fe2 and Ni, a coarser mesh of k-points may change the gradient by up to a quarter, or by 0.04 × 10²¹ V/m² where it is small.", "Where the asymmetry is near 1, Vzz's sign and axis say little.", "The remaining notes are on the crystal's structure and ground state.", "The crystal's relaxation moved far from the starting structure."]}, "run_times": {"this_property": ["Our DFT code, r²SCAN single point with electric field gradients (8 atoms, 16×16×16 k-mesh, spin-polarised): 66 s on 16 vCPUs (Intel Xeon).", "Our DFT code, r²SCAN single point with electric field gradients on a coarser k-mesh as a check (8 atoms, 2,000 k-points, spin-polarised): 3.9 min on 4 vCPUs (Intel Xeon).", "Our DFT code, r²SCAN single point (8 atoms, 10×10×10 k-mesh, spin-polarised): 1.8 min on 4 vCPUs (Intel Xeon).", "Together these used 40 vCPU-minutes."]}}